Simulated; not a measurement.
{"formula": "C8H6O2N2S4", "space_group": "P-1", "property": "Bader charges", "method": {"name": "r²SCAN+rVV10, with Bader's analysis of the density", "program": "our DFT code", "known_error": "In our tests on over 100 crystals, our DFT code's and VASP's mean charges of an element differed by 0.01 e in the median, and by about 0.3 e at most, in perchlorates, where our DFT code's match a calculation with all the electrons."}, "notes": ["Sites are numbered by element in the order of the structure's list, and are given only where an element's atoms differ by 0.05 e or more.", "A Bader charge is not an oxidation state: in a salt it's usually smaller, and in an alloy it also counts how the atoms share the space.", "Our own script averages the atoms' charges, and gives any maximum of the density on a bond between two like atoms of a non-metal or metalloid to those atoms."], "caution": "The crystal's structure or ground state is in some doubt; see the notes after the results.", "values": {"mean_charges_e": {"C": 0.4, "H": 0.08, "O": -1.19, "N": -1.29, "S": 0.31}, "charges_of_unlike_sites_e": {"C1": 1.5, "C2": -0.17, "C3": 0.3, "C4": -0.03, "S1": 0.21, "S2": 0.42}, "mean_basin_volumes_Å3": {"C": 8.4, "H": 6.0, "O": 17.7, "N": 10.9, "S": 26.1}}, "structure": {"cell": {"a": 4.685, "b": 5.493, "c": 10.492, "alpha": 82.37, "beta": 82.49, "gamma": 86.12}, "sites": [["C", "2i", 0.0401, 0.2569, 0.3576], ["C", "2i", 0.0844, 0.0271, 0.443], ["C", "2i", 0.2507, 0.4734, 0.1473], ["C", "2i", 0.4417, 0.0717, 0.2451], ["H", "2i", 0.0678, 0.5984, 0.1724], ["H", "2i", 0.2319, 0.4042, 0.0562], ["H", "2i", 0.4513, 0.5674, 0.1384], ["O", "2i", 0.1526, 0.5873, 0.6226], ["N", "2i", 0.2494, 0.269, 0.2505], ["S", "2i", 0.2944, 0.9628, 0.8715], ["S", "2i", 0.372, 0.8482, 0.3798]], "relaxed_in": "r²SCAN+rVV10", "starting_structure": "a measured one from the Crystallography Open Database"}, "ground_state": {"method": "r²SCAN+rVV10", "program": "our DFT code", "energy_above_hull_meV_per_atom": 214, "magnetic_order": "none"}, "notes_on_the_results": {"notes": ["The remaining notes are on the crystal's structure and ground state.", "Its volume ends 6% smaller than in the measured structure from which it began. The calculation leaves out thermal and zero-point expansion.", "In our tests on crystals of molecules, so narrow a gap in r²SCAN+rVV10 was typically 25 to 40% narrower than HSE06's, which may itself be too narrow."]}, "run_times": {"this_property": ["Our DFT code, r²SCAN+rVV10 single point with Bader charges (22 atoms, 144 k-points): 19 s on 16 vCPUs (AMD EPYC)."]}}